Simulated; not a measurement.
{"formula": "Ti4Ir5Ga", "space_group": "P4/mmm", "property": "electric field gradients and quadrupole couplings", "method": {"name": "r²SCAN", "program": "dft", "known_error": "These runs use's own PAW data, which differ from the ground state's."}, "notes": ["The gradients are for atoms at rest. Vzz is the tensor's principal value of largest size. A coupling is the size of eQVzz/h, for the isotope's tabulated quadrupole moment Q (Stone, IAEA, INDC(NDS)-0833, 2021). A site's number counts its element's sites in the structure's order.", "Spin–orbit coupling is left out, which can move the gradients at and beside Ir. In our tests it moved some heavy elements' by next to nothing, and Bi's in Bi₂Se₃ by over half."], "caution": "Some of these results are doubtful; see the notes after them.", "values": {"sites": {"Ti1": {"Vzz_1e21_V_per_m2": -0.19, "asymmetry": 0.0, "isotope": "49Ti", "quadrupole_coupling_size_MHz": 1.12, "highest_NQR_line_MHz": 0.241}, "Ti2": {"Vzz_1e21_V_per_m2": -0.03}, "Ir1": {"Vzz_1e21_V_per_m2": 6.73, "asymmetry": 0.0, "Vzz_axis": "along c", "isotope": "191Ir", "quadrupole_coupling_size_MHz": 133, "highest_NQR_line_MHz": 66.4}, "Ir2": {"Vzz_1e21_V_per_m2": 11.1, "asymmetry": 0.0, "Vzz_axis": "along c", "isotope": "191Ir", "quadrupole_coupling_size_MHz": 219, "highest_NQR_line_MHz": 109}, "Ir3": {"Vzz_1e21_V_per_m2": 3.43, "asymmetry": 0.0, "Vzz_axis": "along c", "isotope": "191Ir", "quadrupole_coupling_size_MHz": 67.8, "highest_NQR_line_MHz": 33.9}, "Ga": {"Vzz_1e21_V_per_m2": -2.24, "asymmetry": 0.0, "isotope": "69Ga", "quadrupole_coupling_size_MHz": 9.24, "highest_NQR_line_MHz": 4.62}}}, "structure": {"cell": {"a": 2.925, "c": 17.146}, "sites": [["Ti", "2g", 0, 0, 0.1014], ["Ti", "2g", 0, 0, 0.3051], ["Ir", "1c", 0.5, 0.5, 0], ["Ir", "2h", 0.5, 0.5, 0.2016], ["Ir", "2h", 0.5, 0.5, 0.4045], ["Ga", "1b", 0, 0, 0.5]], "relaxed_in": "r²SCAN", "starting_structure": "a calculated one from the Alexandria database"}, "ground_state": {"method": "r²SCAN", "program": "dft", "energy_above_hull_meV_per_atom": 53, "magnetic_order": "none"}, "notes_on_the_results": {"notes": ["At Ir3, a coarser mesh of k-points changes the gradient by 5%.", "By Löwdin's projections in the DFT code, Ir1's d orbitals hold 7.99 electrons, and dxy + dx²−y² − (dxz + dyz)/2 − dz² is −0.08, with z along the axis of Vzz; Ir2's d orbitals hold 8.00 electrons, and dxy + dx²−y² − (dxz + dyz)/2 − dz² is −0.10, with z along the axis of Vzz; Ir3's d orbitals hold 8.06 electrons, and dxy + dx²−y² − (dxz + dyz)/2 − dz² is −0.10, with z along the axis of Vzz. These counts move charge from anions to cations, so they compare only between sites with like neighbours, and to about 0.03 electron. A positive imbalance makes Vzz more positive, but uneven p orbitals, which aren't counted, often outweigh it.", "The gradient at Ir1, Ir2 and Ir3 is less sure than the known error says.", "At Ti1, Ti2 and Ga, a coarser mesh of k-points may change the gradient by up to a quarter, or by 0.04 × 10²¹ V/m² where it is small.", "At Ti2 the asymmetry comes out as 0.00, and 49Ti's coupling and highest NQR line as 0.184 and 0.039 MHz. Only Vzz is given as a value, and it shows only that the gradient is near zero, since in a metal so small a one may be mostly the k-mesh's noise."]}, "run_times": {"this_property": ["r²SCAN single point with electric field gradients (10 atoms, 2,646 k-points): 2.2 min on 4 vCPUs (Intel Xeon).", "r²SCAN single point with electric field gradients on a coarser k-mesh as a check (10 atoms, 1,350 k-points): 30 s on 4 vCPUs (Intel Xeon).", "r²SCAN single point (10 atoms, 576 k-points): 28 s on 4 vCPUs (AMD EPYC).", "Together these used 13 vCPU-minutes."]}}